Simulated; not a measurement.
{"formula": "CsLi2CeCl6", "space_group": "R-3", "property": "Bader charges", "method": {"name": "r²SCAN+U (U = 1 eV on Ce), with Bader's analysis of the density", "program": "our DFT code", "known_error": "In our tests on over 100 crystals, our DFT code's and VASP's mean charges of an element differed by 0.01 e in the median, and by about 0.3 e at most, in perchlorates, where our DFT code's match a calculation with all the electrons."}, "notes": ["A Bader charge is not an oxidation state: in a salt it's usually smaller, and in an alloy it also counts how the atoms share the space.", "Our own script averages the atoms' charges, and gives any maximum of the density on a bond between two like atoms of a non-metal or metalloid to those atoms.", "The remaining notes are on the crystal's structure and ground state.", "In our tests on UO₂, CeO₂ and CeF₃, the gap in r²SCAN+U was about 1 to 3 eV too narrow (against the measured gaps in Chen and Kaltsoyannis, J. Phys. Chem. C 126, 11426, 2022; Lukens et al., Chemical Science, 2023; and Itoh et al., Journal of Luminescence, 2009).", "r²SCAN+U can choose the wrong magnetic order, or give one to a crystal that really has none."], "caution": "The crystal's structure or ground state is in some doubt; see the notes after the results.", "structure": {"cell": {"a": 6.733, "c": 24.96}, "sites": [["Cs", "3a", 0, 0, 0], ["Li", "6c", 0, 0, 0.1717], ["Ce", "3b", 0, 0, 0.5], ["Cl", "18f", 0.0012, 0.3503, 0.442]], "relaxed_in": "r²SCAN+U (U = 1 eV on Ce)", "starting_structure": "a calculated one from the Alexandria database"}, "values": {"mean_charges_e": {"Cs": 0.9, "Li": 0.92, "Ce": 2.09, "Cl": -0.81}, "mean_basin_volumes_Å3": {"Cs": 38.5, "Li": 3.8, "Ce": 19.9, "Cl": 34.3}}, "ground_state": {"method": "r²SCAN+U", "program": "our DFT code", "energy_above_hull_meV_per_atom": 41, "magnetic_order": "ferromagnetic", "kind_of_order_is_decided_in_this_method": false}, "notes_on_the_results": {"notes": ["The basins leave out 17% of the cell, where the density is under 0.001 electrons per bohr³.", "The remaining notes are on the crystal's structure and ground state.", "The magnetic order is undecided, since the lowest states are too close to rank with confidence."]}, "run_times": {"this_property": ["Our DFT code, r²SCAN+U single point with Bader charges (10 atoms, 196 k-points, spin-polarised): 21 s on 16 vCPUs (Intel Xeon)."]}}